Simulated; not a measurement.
{"formula": "BaMgSiSe4", "space_group": "P2_1/m", "property": "spin–orbit splittings at the band edges", "method": {"name": "r²SCAN with spin–orbit coupling", "program": "dft", "known_error": "In our tests on 11 semiconductors with no atom heavier than tellurium, r²SCAN's split-off energies were typically 5% under the measured ones (in Carrier and Wei, arXiv:cond-mat/0403409), while its gaps are usually too narrow, and its spin splittings have had only one test against measurement (Sakano et al., arXiv:1205.3005)."}, "notes": ["The bands, and so the gap, were made self-consistent with spin–orbit coupling, with no atom moved.", "The crystal has an inversion, which with time reversal keeps every level twofold, so no band's spins are split.", "Coordinates of k are in the reciprocal axes of the conventional cell.", "The remaining notes are on the crystal's structure and ground state.", "The gap in r²SCAN+rVV10 is typically 20 to 30% too narrow, by our tests."], "caution": "The crystal's structure or ground state is in some doubt; see the notes after the results.", "values": {"r²SCAN_gap_without_the_coupling_eV": 2.05, "r²SCAN_gap_with_the_coupling_eV": 2.03, "valence_top_at": "Γ", "conduction_bottom_at": "zone-boundary point k = (0.5, 0, 0)", "valence_spin_splitting_meV": 0, "valence_spin_splitting_coefficient_α_eV_Å": 0, "conduction_spin_splitting_meV": 0, "conduction_spin_splitting_coefficient_α_eV_Å": 0}, "structure": {"cell": {"a": 6.295, "b": 7.102, "c": 8.673, "beta": 105.83}, "sites": [["Ba", "2e", 0.2366, 0.25, 0.0633], ["Mg", "2e", 0.1715, 0.25, 0.5174], ["Si", "2e", 0.7807, 0.25, 0.6833], ["Se", "2e", 0.538, 0.25, 0.441], ["Se", "2e", 0.6572, 0.25, 0.903], ["Se", "4f", 0.0309, 0.0071, 0.7139]], "relaxed_in": "r²SCAN+rVV10", "starting_structure": "a calculated one from the Alexandria database"}, "ground_state": {"method": "r²SCAN+rVV10", "program": "dft", "energy_above_hull_meV_per_atom": 78, "magnetic_order": "none"}, "notes_on_the_results": {"notes": ["Without the coupling, neither edge is a threefold level that lies clear of the other bands, so no split-off energy is given.", "The remaining notes are on the crystal's structure and ground state.", "Another structure of this formula, one from our own calculations in space group Ama2, lies 67 meV per atom below the crystal."]}, "run_times": {"this_property": ["r²SCAN single point (14 atoms, 24 k-points): 10 s on 4 vCPUs (AMD EPYC).", "r²SCAN single point (14 atoms, 120 k-points): 6 s on 16 vCPUs (AMD EPYC).", "r²SCAN single point with band energies, 2 runs (14 atoms, 24 k-points): 10 s (bands at 41 k-points) and 15 s (bands at 85 k-points) on 16 vCPUs (AMD EPYC).", "r²SCAN single point with band energies (14 atoms, 24 k-points, bands at 10 k-points): 11 s on 4 vCPUs (AMD EPYC).", "r²SCAN+SOC single point with band energies (14 atoms, 24 k-points, with a search for the band edges over many further k-points): 21 s on 16 vCPUs (AMD EPYC).", "Together these used 15 vCPU-minutes."]}}